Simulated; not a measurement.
{"property": "capture of carriers at a defect's level", "host": "β-Ga₂O₃", "formula": "Ga2O3", "space_group": "C2/m", "defect": "a vacancy of O", "symbol": "v_O", "level": "(+2/+1)", "lies_on": "site 1 of O's 3 kinds (3 Ga at a mean 1.91 Å in the crystal)", "method": "Every value is calculated by DFT, and not measured, in our plane-wave PAW DFT code. Each is under its method's name: the screened hybrid HSE06; DD-r²SCAN, which is r²SCAN with a share of 1/ε∞ = 0.265 of unscreened exact exchange; the middle-range hybrid HISS; or plain r²SCAN, whose gap is too narrow. The cell has 170 sites, on r²SCAN's lattice, with one mean-value k-point and smooth cutoffs centred on 510 eV (HSE06 and HISS) and 540 eV (DD-r²SCAN and r²SCAN). Each charge's start came from a search of many sites, shapes and spins in r²SCAN and HSE06, on an earlier build. HSE06 relaxed those starts. To find two states that a downhill path joins, one charge's structure is then given the other charge and relaxed. Each method relaxed both states at those spins, and followed each along the line through the minima, with closed shells kept unpolarised. Lower electronic states were searched for at both minima's structures, and not at the other points. The points take a looser SCF tolerance than the default, which moved a test's energy by under 0.2 meV. Where the carrier leaves its orbital on the defect, the difference of the two curves is extended as a straight line. Levels have Kumagai and Oba's correction (Phys. Rev. B 89, 195205), and count from that method's own band edges. The ions beyond the cell are added, as a second vibration that a point charge displaces, to the relaxation energies, Huang–Rhys factors, light, barriers and cross-sections. Cross-sections follow Alkauskas, Yan and Van de Walle (Phys. Rev. B 90, 075202), on each method's anharmonic curves. All take HSE06's electron–phonon coupling with the bands within 26 meV of the edge, uncorrected for the cell's charge, and a point charge's Sommerfeld factor at HSE06's harmonic mean mass. That analysis is by our own code. There is no spin–orbit coupling, dispersion term, vibrational entropy or narrowing of the gap by vibrations.", "lab_check": {"result": "This kind missed most of the marks that were set before it was compared with measurements. Only its levels passed. The figures are HSE06's, mostly for Si, Ge and GaN, and no gate oxide or silicon nitride was checked.", "levels": "Passed in HSE06 and DD-r²SCAN, and missed in the other two. 55 of 57 were found, and missed by 0.13 eV on average (10% of the gap), and by up to 0.67. DD-r²SCAN's missed by 0.13, HISS's by 0.18 and r²SCAN's by 0.28. Differences within a host missed by 0.14 eV, which is 90% of their mean size, though those over 0.2 eV had the right sign in 93% of pairs. The only three in oxides (Ga₂O₃ and ZnO) were all about 0.4 eV too shallow (34 to 71% of their depth). HSE06's gaps of GaN and AlN are 8% too narrow, and the other hybrids' 5 to 16% too wide. Oxides' gaps may be further off.", "relaxation_energies": "Missed. 20 were too large by 0.17 eV on average (53% of the measured mean), as an offset and not a factor, and the other hybrids' were larger still. In GaN about 0.07 eV of that comes from how the measured ones are defined. Changes within a host were good to 28%, and those over 0.1 eV had the right sign in 96% of pairs. Ten phonon energies were 37% too low, largely as they leave out the ions beyond the cell.", "light": "Missed. All 16 energies were too low, by 0.45 eV on average (17%; DD-r²SCAN's missed by 12% and HISS's by 11%) and by up to 1.3 in ZnO, though changes over 0.2 eV within a host all had the right sign. Ten widths in GaN were within 11% on average, but their order was unreliable.", "cross_sections": "Missed badly. 30 of 44 got a value. The 16 that release under three times their relaxation energy were off by a median factor of 10, and by up to 10⁵. The other 14 were off by a median factor of about 6,000, and by up to 10¹⁰ or more, nearly all too low, as were all 7 at attractive centres.", "barriers": "Missed. The cross-sections' own had a value for only 11, which missed by 0.02 eV on average, or as much as their size. Of the 16 classical barriers on the curves, 8 were under 0.1 eV, and the rest were 0.12 to 2.3 eV. So a high barrier or a small cross-section here doesn't show that the real capture is slow."}, "known_error": "A random sample, of 69 levels of 25 defects, was repeated in HSE06 in a cell about twice as large, at one k-point. In gaps over 2 eV the levels moved by 0.3% of the gap on average, the relaxation energies by 1.5% of their mean and the barriers by 5% of theirs. In narrower gaps those were 1.3%, 7% and 27%, the last mostly in a few cases. Cross-sections typically moved under twofold, but at worst by over 10⁵ (in Ge). By the later, fuller set of those repeats, about one in nine distances between the minima, and one in seven Huang–Rhys factors, moved by 10% or more. Searching 26 crossings in all coordinates changed their barriers by about 20% of their mean, and lowered 5 by over 0.1 eV. In a small cell, VASP's HSE06 repeated 172 sums of the two relaxation energies to 0.3% of their mean in the wider gaps, and to 0.5% in the narrower. In one more it ended in another electronic state, and was 55% higher. A barrier that rests on an extended curve is rough. Searching 61 defects again, with three times the random moves, found a lower state at 7 of their 183 stable charges (4%).", "definitions": "Q is the mass-weighted distance along the straight line from the higher charge's minimum (x = 0) to the lower's (x = 1). A charge's relaxation energy is its energy at the other's structure above its own minimum. Its phonon energy is from the cell's curvature along Q about that minimum, and its Huang–Rhys factor counts the phonons in its relaxation. A barrier on the curves is the least classical energy at which the two states meet, with the carrier at its band's edge. Tunnelling or a crossing off the line can make a real activation energy far lower, and a repulsive centre's field adds to it. Marcus's is (released − λ)²/4λ, for the mean relaxation energy λ, where the two are within twofold. A capture is inverted if it releases more than the final charge's relaxation energy. Light's energies are vertical ones, between the level and that band's edge. They're given where they lie in the gap and both charges keep the carrier on the defect, and don't show that it glows. A width is at half height, for a Gaussian. It takes one vibration along the line for all those in the cell, and so is narrower than they would give wherever soft and stiff ones both take part. A cross-section is for direct capture by many phonons alone, into one final structure, and is the coefficient over √(3kT/m), with the density-of-states mass. It leaves out capture through excited or hydrogen-like states, other vibrations, Auger capture and light, so a real one can be far larger. The carrier is taken to be in its band, though many oxides trap holes by themselves. A host's atom between the sites, with an empty site beside it, has sometimes just swung aside by about 1 Å, with its bonds whole. A small v is a vacancy.", "notes_with_values_in_HSE06_unless_they_name_another_method": ["In this host HSE06 traps a hole with no defect, about 0.24 eV from its band's edge. So a defect binds one only by as much as its level is deeper than that.", "Some of these results are doubtful; see the notes after them."], "band_gap_eV": {"HSE06": 4.21, "DD-r²SCAN": 5.54, "HISS": 5.39, "r²SCAN": 3.02}, "level_above_valence_band_eV": {"HSE06": 3.15, "DD-r²SCAN": 3.83, "HISS": 3.86, "r²SCAN": 2.16}, "distance_between_the_minima_u½Å": {"HSE06": 9.08, "DD-r²SCAN": 8.62, "HISS": 8.01, "r²SCAN": 9.26}, "longest_move_of_an_atom_Å": {"HSE06": 1.02, "DD-r²SCAN": 0.97, "HISS": 0.9, "r²SCAN": 1.04}, "part_of_each_relaxation_energy_from_ions_beyond_the_cell_eV": 0.3, "states": [{"charge": 2, "net_spin_μB": 0, "structure_in_HSE06": "One Ga lies between the sites, with 3 O at 1.79 to 1.80 Å. A 4-fold site of Ga is empty, 1.01 Å from the Ga. A 3-fold site of O is empty, 2.84 Å from the Ga. The two empty sites are 1.83 Å apart.", "relaxation_energy_eV": {"HSE06": 1.84, "DD-r²SCAN": 1.92, "HISS": 1.97, "r²SCAN": 1.69}, "phonon_energy_meV": {"HSE06": 17, "DD-r²SCAN": 16, "HISS": 16, "r²SCAN": 17}, "Huang_Rhys_factor": {"HSE06": 96.0, "DD-r²SCAN": 100.0, "HISS": 110.0, "r²SCAN": 87.0}}, {"charge": 1, "net_spin_μB": 1, "structure_in_HSE06": "A 3-fold site of O is empty.", "relaxation_is_a_rough_one_from_an_extended_curve_in": "HSE06, DD-r²SCAN, HISS and r²SCAN", "relaxation_energy_eV": {"HSE06": 2.29, "DD-r²SCAN": 2.21, "HISS": 2.08, "r²SCAN": 2.12}, "phonon_energy_meV": {"HSE06": 22, "DD-r²SCAN": 23, "HISS": 24, "r²SCAN": 22}, "Huang_Rhys_factor": {"HSE06": 92.0, "DD-r²SCAN": 86.0, "HISS": 79.0, "r²SCAN": 87.0}}], "electron_capture": {"reaction": "v_O(+2) + e⁻ → v_O(+1)", "centre": "attractive", "energy_released_eV": {"HSE06": 1.06, "DD-r²SCAN": 1.71, "HISS": 1.53, "r²SCAN": 0.86}, "barrier_rests_on_an_extended_curve_in": "HSE06, DD-r²SCAN, HISS and r²SCAN", "barrier_on_the_curves_eV": {"DD-r²SCAN": 0.04, "HISS": 0.06}, "Marcus's_barrier_eV": {"HSE06": 0.12, "DD-r²SCAN": 0.02, "HISS": 0.03, "r²SCAN": 0.14}, "absorbed_light_that_frees_the_carrier_eV": {"HSE06": 2.9, "DD-r²SCAN": 3.64, "HISS": 3.5, "r²SCAN": 2.55}, "doubts_on_the_cross_section": "An attractive centre often captures much faster through its hydrogen-like states. A value over 1.6e-13 cm² passes what s-wave scattering allows at 300 K, so it only shows that the capture is very fast.", "direct_multiphonon_cross_section_at_300_K_cm²": {"HSE06": 4.7e-15, "DD-r²SCAN": 3.6e-12, "HISS": 1.9e-12, "r²SCAN": 1.1e-15}, "its_range_among_the_hybrids_in_decades": 2.9, "in_HSE06": {"coupling_eV_per_u½Å": 0.12, "coupling_taken_at": "v_O(+1)", "Sommerfeld_factor_at_300_K": 15.0, "coefficient_at_300_K_cm³_per_s": 1.1e-07, "cross_section_cm²": {"150 K": 2.2e-17, "450 K": 3e-14}, "its_activation_energy_near_300_K_eV": 0.14}}, "hole_capture": {"reaction": "v_O(+1) + h⁺ → v_O(+2)", "centre": "repulsive", "energy_released_eV": {"HSE06": 3.15, "DD-r²SCAN": 3.83, "HISS": 3.86, "r²SCAN": 2.16}, "barrier_on_the_curves_eV": {"r²SCAN": 0.07}, "Marcus's_barrier_eV": {"HSE06": 0.14, "DD-r²SCAN": 0.37, "HISS": 0.42, "r²SCAN": 0.01}, "emitted_light_eV": {"HSE06": 1.31, "DD-r²SCAN": 1.9, "HISS": 1.9, "r²SCAN": 0.47}, "its_width_at_0_K_eV": {"HSE06": 0.48, "DD-r²SCAN": 0.5, "HISS": 0.52}, "doubts_on_the_cross_section": "In r²SCAN the curves cross close to the minimum at which the coupling was taken, where a coupling that is linear in the move vanishes, so the cross-section may be off tenfold or more, mostly by being too small. A point charge overstates the repulsion of so heavy or weakly screened a carrier.", "direct_multiphonon_cross_section_at_300_K_cm²": {"HSE06": "under 1e-24", "DD-r²SCAN": "under 1e-24", "HISS": "under 1e-24", "r²SCAN": 1.3e-22}, "in_HSE06": {"coupling_eV_per_u½Å": 0.0051, "coupling_taken_at": "v_O(+1)", "Sommerfeld_factor_at_300_K": 1.4e-05}}, "agreement_between_methods": {"the_level_lies": {"in the gap's upper half": "HSE06, DD-r²SCAN, HISS and r²SCAN"}, "the_lower_barrier_on_the_curves_is": {"the electron's": "HSE06, DD-r²SCAN and HISS", "the hole's": "r²SCAN"}, "the_electron's_capture_is": {"not inverted": "HSE06, DD-r²SCAN, HISS and r²SCAN"}, "the_hole's_capture_is": {"inverted": "HSE06, DD-r²SCAN, HISS and r²SCAN"}, "range_of_λ_among_the_hybrids_as_percent_of_its_mean": 2}, "atoms_in_HSE06": {"orbital_that_takes_the_carrier": "By Löwdin's projections at x = 0.56 and one k-point, which can make like atoms differ, it has 25% on Ga1 (mostly p), 10% on Ga2 (mostly p) and 10% on Ga3 (mostly p), and 9% on the half of the atoms that is furthest from the defect.", "bonds_and_near_distances_that_change_most_Å_from_+2_to_+1": ["Ga3–Ga1 4.450 → 3.493", "Ga1–Ga2 4.431 → 3.501", "O6–Ga7 2.127 → 2.015", "Ga5–O4 2.013 → 1.937", "Ga3–Ga2 3.410 → 3.336", "Ga1–O3 1.798 → 1.872", "Ga6–O5 2.014 → 1.944", "Ga8–O8 2.137 → 2.200", "Ga4–O9 1.771 → 1.834"], "shortest_distances_between_a_vacancy's_neighbours_Å": ["Ga–Ga 4.43 → 3.50 (3.30 in the perfect crystal)", "Ga–Ga 4.45 → 3.49 (3.30 in the perfect crystal)"], "columns": "atom | place at x = 0, in Å from the defect's middle | move to x = 1, in Å | moments at x = 0 and 1, in μB | Bader charges likewise", "about_those_places": "The cell is periodic, and some of these atoms lie nearer to each other, or to the defect's middle, by their images in the next cell than by these places."}, "curves_in_HSE06": {"columns": "x | Q in u½Å | the cell's energy in eV above its own minimum, of v_O(+2) | of v_O(+1). Brackets mark a point that the curve leaves out, as one charge's electrons are changing their state there or before it, and a dash one that wasn't obtained.", "points": ["-0.68 | -6.19 | 2.656 | (3.696)", "-0.54 | -4.91 | 1.448 | (2.494)", "-0.39 | -3.55 | 0.643 | (1.689)", "-0.26 | -2.34 | 0.241 | (1.280)", "0.00 | 0.00 | 0.000 | (0.999)", "0.11 | 1.01 | 0.028 | (0.985)", "0.22 | 2.02 | 0.097 | (0.977)", "0.33 | 3.03 | 0.190 | (0.935)", "0.44 | 4.04 | 0.303 | (0.828)", "0.56 | 5.05 | 0.438 | 0.651", "0.67 | 6.06 | 0.611 | 0.432", "0.78 | 7.06 | 0.839 | 0.219", "0.89 | 8.07 | 1.145 | 0.060", "1.00 | 9.08 | 1.545 | 0.000", "1.17 | 10.66 | 2.373 | 0.167", "1.33 | 12.04 | 3.296 | 0.603", "1.49 | 13.58 | 4.484 | 1.380", "1.69 | 15.33 | 5.950 | 2.551"]}, "host_crystal": {"primitive_cell_Å": ["0.0000 3.0398 0.0000", "-1.3888 0.0000 5.6410", "6.1283 -1.5199 0.0022"], "supercell_matrix": [[-2, -2, -1], [-4, 1, 0], [1, -1, -2]], "nearest_image_Å": 12.6, "means_over_directions_in_r²SCAN": {"optical_permittivity": 3.78, "static_permittivity": 11.0, "mean_longitudinal_optical_phonon_meV": 80}, "masses_of_one_band_and_valley_in_HSE06": {"electron": {"density_of_states": 0.27, "harmonic_mean": 0.27}, "hole": {"density_of_states": 3.7, "harmonic_mean": 3.6}}}, "notes_on_the_results": {"notes_with_values_in_HSE06_unless_they_name_another_method": ["This v_O(+2) lies 0.17 eV above the lowest that was found at that charge, which lies on site 2 of O's 3 kinds (4 Ga at a mean 2.01 Å in the crystal). The level between the two charges' lowest states, which needs a change of site, is at 3.32 eV from the valence band's edge.", "v_O(+1) is never the lowest charge (a negative U), by at least 0.55 eV: +2 and 0 are equal at 2.77 eV from the valence band's edge, though their lowest states and its own aren't all on one kind of site.", "In HSE06, DD-r²SCAN, HISS and r²SCAN an atom moves by over 0.6 Å, so one straight vibration describes the change only roughly."]}, "run_times": ["HSE06 relaxation and search for lower electronic states in our DFT code, 4 runs (169 atoms): 19 to 25 s each on one H200.", "HSE06 in our DFT code: both charges' relaxations, the points of both curves, and the searches for lower electronic states (169 atoms): 203 s on one H200.", "HSE06 relaxation of the perfect supercell, and band edges in the primitive cell, in our DFT code (170 atoms): 19 s on one H200.", "HSE06 electron–phonon couplings with the band edges in our DFT code (169 atoms): 109 s on one H200.", "DD-r²SCAN in our DFT code: both charges' relaxations, the points of both curves, and the searches for lower electronic states (169 atoms): 288 s on one H200.", "DD-r²SCAN relaxation of the perfect supercell, and band edges in the primitive cell, in our DFT code (170 atoms): 17 s on one H200.", "HISS in our DFT code: both charges' relaxations, the points of both curves, and the searches for lower electronic states (169 atoms): 251 s on one H200.", "HISS relaxation of the perfect supercell, and band edges in the primitive cell, in our DFT code (170 atoms): 51 s on one H200.", "r²SCAN in our DFT code: both charges' relaxations, the points of both curves, and the searches for lower electronic states (169 atoms): 819 s on 32 vCPUs (AMD EPYC).", "r²SCAN relaxation of the perfect supercell, and band edges in the primitive cell, in our DFT code (170 atoms): 20 s on 32 vCPUs (AMD EPYC)."]}